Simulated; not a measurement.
{"property": "XPS core-level shifts at a defect", "host": "zircon, ZrSiO₄", "formula": "ZrSiO4", "space_group": "I4_1/amd", "defect": "Y on a site of Zr next to a vacancy of O", "symbol": "Y_Zr–v_O(+1)", "charge": 1, "series": ["Core-level shifts of Y in zircon, ZrSiO₄", "Core-level shifts of the host's atoms around a guest on a site of Zr next to a vacancy of O in zircon, ZrSiO₄"], "method": "Every value is calculated by DFT, and not measured, in the plane-wave PAW program VASP 6.6.1. The cell has 180 sites, on a lattice from r²SCAN in our DFT code, with one mean-value k-point, a cutoff of 410 eV and the PAW files O, Si_GW, Y_sv and Zr_sv. The start is the lowest state of this charge in an earlier search of many sites, shapes and spins, in r²SCAN and HSE06. Its relaxation is in the meta-GGA r²SCAN, as a closed shell. That state's bonds, charges and core levels are used to choose at most three atoms, within 5.5 Å of the defect. On that structure, r²SCAN, the screened hybrid HSE06 and the GGA PBEsol give each one's binding energy as the difference of two total energies (ΔSCF), without and with a whole core hole. Its electron leaves the cell, the valence electrons relax, and the atoms and the other core electrons are held. The hole has no spin, and there is no spin–orbit coupling. Such an energy holds a constant of the PAW file, so only its shift is given, from a reference in the same supercell. Our own code aligns each cell with the perfect one by its far atoms' core levels, and takes out the potential of a charged defect's images, as Kumagai and Oba's point charges (Phys. Rev. B 89, 195205) in the crystal's calculated static permittivity. Bader charges are from critic2, with the smooth valence density summed in the whole density's basins, so they can differ from all-electron ones. The warm-ups start from neutral atoms' density, which in a charged cell draws a harmless warning from VASP's mixer (BRMIX).", "definitions": "A positive shift is to a higher binding energy. It's that between two peaks of one sample, with one Fermi level, in the limit of few defects. A defect that moves the Fermi level also moves all the peaks together, which isn't counted. A charged defect's own potential is counted, with no screening by free carriers or by a nearby defect of the other sign. The initial-state part is from the Kohn–Sham core level in the ground state, and the screening part is the rest, which is negative where the electrons screen the hole better than at the reference. The final state is the one that an SCF with a closed shell reached, and there are no satellites, widths or intensities. Few atoms lie beside a dilute defect, so a shift doesn't show that its peak could be seen. A small v is a vacancy.", "lab_check": "This method missed its lab check, whose mark was a mean miss of 25%. On 36 shifts of a host's atom with one or two known bonds changed, r²SCAN's mean miss was 0.63 eV, or 56% of the measured shifts' mean size (59% in HSE06 and 52% in PBEsol). Of the 34 that were measured at 0.3 eV or more, it gave 33 the right sign and 1 almost no shift, but it gave the smaller shift of Si–H in silicon the wrong sign. All are lines of O, C, Si, Ge or As, so no metal's line was checked, and none was measured at a lone defect in a bulk crystal. They are of the same bond at a surface, at an interface or in a film, where its strain, screening and charge differ. Our shift was too large in 13 of the 14 where our defect was charged (mostly O–H), and too small in 15 of the 22 where it was neutral. On 6 shifts between two forms of a guest, mostly in heavily doped or implanted samples, r²SCAN's mean miss was 2.55 eV (89%), with every sign right. Most of that miss is from two shifts in SiO₂ between forms of opposite charge, which it made about 2.5 times too large.", "known_error": "In our tests in r²SCAN, a cell about twice as large moved 35 shifts at 16 charged defects by a mean 0.02 eV (1.5% of their mean size) and at most 0.08, and 12 shifts at 6 neutral ones by a mean 0.04 eV (6%) and at most 0.15, at a deep defect in silicon. A cutoff of 600 eV with harder PAW files for the light elements moved 20 shifts by a mean 0.01 eV (0.7%). Like atoms' core levels in the perfect cells differ by up to 0.04 eV, and mostly by under 0.01, so a shift of under 0.1 eV means little. Searching 61 defects again, with three times the random moves, found a lower state at 7 of their 183 stable charges (4%).", "lines": [{"line": "Y 3d", "atom": "Y1", "which": "the defect's own Y", "neighbours_in_r²SCAN": "7 O at 2.15 to 2.38 Å", "Bader_charge_in_r²SCAN_e": 2.28, "against": "the line of Y_Zr(-1) in the same crystal", "shift_eV": {"r²SCAN": 0.96, "HSE06": 0.99, "PBEsol": 0.94}, "agreement_between_methods": "The three methods agree on the sign. They span 0.05 eV, or 5% of their mean size.", "parts_in_r²SCAN_eV": {"initial_state": 1.0, "screening": -0.04}, "alignment_and_images_included_in_r²SCAN_eV": 0.45, "reference_sites_in_r²SCAN": [{"neighbours": "8 O at 2.23 to 2.38 Å", "Bader_charge_e": 2.3}]}, {"line": "O 1s", "atom": "O19", "which": "the O whose bonds the defect changes most, or one of several such, which is on or near a site of its own, 4.2 Å from the nearest part of the defect", "neighbours_in_r²SCAN": "2 Si at 1.65 to 1.75 Å and 1 Zr at 2.33 Å", "Bader_charge_in_r²SCAN_e": -1.61, "against": "the line of O in the perfect crystal", "shift_eV": {"r²SCAN": 1.61, "HSE06": 1.62, "PBEsol": 1.49}, "agreement_between_methods": "The three methods agree on the sign. They span 0.13 eV, or 8% of their mean size.", "parts_in_r²SCAN_eV": {"initial_state": 1.33, "screening": 0.28}, "alignment_and_images_included_in_r²SCAN_eV": 0.11, "reference_sites_in_r²SCAN": [{"neighbours": "1 Si at 1.62 Å and 2 Zr at 2.13 to 2.28 Å", "Bader_charge_e": -1.48}]}, {"line": "Zr 3d", "atom": "Zr9", "which": "the Zr whose bonds the defect changes most, or one of several such, which is on or near a site of its own, 2.4 Å from the nearest part of the defect", "neighbours_in_r²SCAN": "7 O at 2.07 to 2.40 Å", "Bader_charge_in_r²SCAN_e": 2.74, "against": "the line of Zr in the perfect crystal", "shift_eV": {"r²SCAN": 0.5, "HSE06": 0.53, "PBEsol": 0.49}, "agreement_between_methods": "The three methods agree on the sign. They span 0.04 eV, or 8% of their mean size.", "parts_in_r²SCAN_eV": {"initial_state": 0.47, "screening": 0.03}, "alignment_and_images_included_in_r²SCAN_eV": 0.14, "reference_sites_in_r²SCAN": [{"neighbours": "8 O at 2.13 to 2.28 Å", "Bader_charge_e": 2.75}]}], "structure_in_r²SCAN": {"shape": "One Y lies on an 8-fold site of Zr, with 7 O at 2.15 to 2.38 Å. A 3-fold site of O is empty, 2.24 Å from the Y. Of the host's other atoms, these have drawn together: Si–O from 3.31 to 1.75 Å. Of the host's other atoms, these have drawn apart: O–Zr from 2.27 to 3.17 Å.", "largest_force_eV_per_Å": 0.03, "triplet_above_the_closed_shell_at_this_structure_and_k_point_eV": 4.8, "nearest_and_most_shifted_atoms": {"columns": "atom, x, y and z (Å from the defect's middle), Bader charge (e), and initial-state shift (eV; O 1s, Si 2p, Y 3d and Zr 3d) from its own site in the perfect crystal, or for one of the defect's own atoms from its reference", "rows": ["Y1 0.000 -1.100 -0.196 +2.28 +1.00", "O2 0.007 -3.216 0.174 -1.49 -0.09", "O3 2.175 -0.971 -0.620 -1.51 -0.24", "O4 -2.175 -0.936 -0.614 -1.51 -0.20", "O5 -0.021 -2.245 -2.227 -1.51 -0.09", "O6 1.251 -0.969 1.775 -1.51 -0.05", "O7 -1.249 -0.962 1.777 -1.51 -0.05", "O8 -0.004 0.304 -2.122 -1.51 +0.22", "Zr9 0.001 2.407 -1.836 +2.74 +0.47", "O10 -0.002 3.551 0.268 -1.52 +0.76", "Si11 -0.004 3.025 1.777 +3.16 +0.71", "O12 1.240 2.159 2.311 -1.48 +0.18", "O13 -1.246 2.159 2.313 -1.48 +0.17", "O14 2.011 2.257 -1.250 -1.49 +0.39", "O15 -2.014 2.269 -1.251 -1.49 +0.40", "Si16 0.002 -1.021 2.794 +3.19 +0.11", "O17 0.005 0.163 3.921 -1.45 +0.46", "O18 -0.002 4.450 -2.165 -1.47 +0.50", "O19 -0.002 4.138 3.129 -1.61 +1.33", "O20 1.218 2.356 -3.670 -1.48 +0.41", "Si21 -0.002 5.722 2.652 +3.19 +0.55"]}, "references": {"Y_Zr(-1)": "One Y lies on an 8-fold site of Zr, with 8 O at 2.23 to 2.38 Å."}, "primitive_cell_Å": ["3.3114 3.3114 2.9940", "-3.3114 -3.3114 2.9940", "3.3114 -3.3114 -2.9940"], "supercell_matrix": [[-3, -2, -2], [2, 0, -1], [0, -1, 2]], "nearest_image_Å": 13.8}, "run_times": ["r²SCAN relaxation in VASP, with core levels and a triplet's single point, 2 runs (179 to 180 atoms): 1,115 to 1,241 s each on 16 vCPUs (Intel Xeon).", "r²SCAN relaxation of the perfect cell in VASP, with core levels (180 atoms): 726 s on 16 vCPUs (AMD EPYC).", "r²SCAN single point in VASP, and its Bader charges in critic2, 3 runs (179 to 180 atoms): 317 to 576 s each on 16 vCPUs (AMD EPYC, Intel Xeon).", "r²SCAN single points without a core hole and with each, in VASP, from a semilocal warm-up, 4 runs (179 to 180 atoms): 768 to 2,612 s each on 16 vCPUs (AMD EPYC).", "HSE06 single point without a core hole, in VASP, from a semilocal warm-up, 3 runs (179 to 180 atoms): 1,585 to 2,620 s each on 16 vCPUs (AMD EPYC, Intel Xeon).", "HSE06 single point with a core hole, in VASP, from a semilocal warm-up, 6 runs (179 to 180 atoms): 1,510 to 2,508 s each on 16 vCPUs (AMD EPYC, Intel Xeon).", "PBEsol single points without a core hole and with each, in VASP, from a semilocal warm-up, 4 runs (179 to 180 atoms): 422 to 1,161 s each on 16 vCPUs (AMD EPYC).", "PBEsol single point without a core hole, in VASP, from a semilocal warm-up (180 atoms): 254 s on 16 vCPUs (AMD EPYC)."]}